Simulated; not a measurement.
{"formula": "AgC6O2N3H8", "space_group": "P2_1", "property": "a calculation that gave no result", "of": {"calculation": "a switching path"}, "method": {"name": "a switching path, for the crystal as relaxed in r²SCAN+rVV10", "program": "The DFT code for the ground state"}, "notes": ["The remaining notes are on the crystal's structure and ground state.", "r²SCAN+rVV10 puts Cu's and Ag's filled d levels too high, so such a compound's gap is typically 0.6 to 1.1 eV too narrow, and can close."], "structure": {"cell": {"a": 5.697, "b": 7.334, "c": 9.015, "beta": 104.24}, "sites": [["Ag", "2a", -0.009, 0.0005, 0.2884], ["C", "2a", 0.1663, 0.4404, 0.4079], ["C", "2a", 0.4421, 0.3498, 0.6074], ["C", "2a", 0.4075, 0.9657, 0.119], ["C", "2a", 0.4376, 0.906, 0.9613], ["C", "2a", 0.4614, 0.8011, 0.2286], ["C", "2a", 0.5347, 0.3298, 0.4814], ["O", "2a", 0.2519, 0.8697, 0.8593], ["O", "2a", 0.346, 0.395, 0.0518], ["N", "2a", 0.1635, 0.0396, 0.108], ["N", "2a", 0.211, 0.4205, 0.5586], ["N", "2a", 0.3583, 0.387, 0.3577], ["H", "2a", -0.0015, 0.4862, 0.3331], ["H", "2a", 0.0474, 0.9768, 0.0178], ["H", "2a", 0.1661, 0.1741, 0.0793], ["H", "2a", 0.3672, 0.387, 0.2433], ["H", "2a", 0.2967, 0.7196, 0.213], ["H", "2a", 0.2957, 0.7761, 0.5318], ["H", "2a", 0.4032, 0.215, 0.805], ["H", "2a", 0.4606, 0.5737, 0.839]], "relaxed_in": "r²SCAN+rVV10", "starting_structure": "a measured one from the Crystallography Open Database"}, "ground_state": {"method": "r²SCAN+rVV10", "program": "dft", "energy_above_hull_meV_per_atom": 181, "magnetic_order": "none"}, "notes_on_the_results": {"notes": ["The polarisation would be the change from a reference, a non-polar structure halfway to the reversed crystal, and each near one that DFT was given couldn't be relaxed, or changed too far as it relaxed. The search went on to far references, which take a large shear, or a shift of over 1.2 Å for some atom or 0.56 Å as a root mean square, but any that DFT was given couldn't be relaxed, or changed too far as it relaxed. Of five far references that were found, DFT was given only the one that a learned potential, PET-OMat, chose after relaxing each itself. No value here is the potential's.", "The remaining notes are on the crystal's structure and ground state.", "Its volume ends 5% smaller than in the measured structure from which it began. The calculation leaves out thermal and zero-point expansion."]}, "run_times": {"this_calculation": ["r²SCAN+rVV10 relaxation, unconverged, 2 runs (40 atoms, 30 steps): 94 s (36 k-points) and 1.8 min (30 k-points) on 16 vCPUs (Intel Xeon).", "r²SCAN+rVV10 relaxation, 6 runs (40 atoms): from 8 s (40 k-points, 2 steps) to 64 s (16 k-points, 20 steps) on 16 vCPUs, summing to 3.4 min.", "The learned potential PET-OMat, screening of polarisation-switching paths (40 atoms, 5 paths): 2.5 min on 4 vCPUs (AMD EPYC).", "Together these used 2.0 vCPU-hours."]}}